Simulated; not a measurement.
{"step": "Mo(CH2CHCH2)4* → Mo(CH2CHCH2)3* + CH2CHCH2*", "covered_by": "CH2CHCH2*, 5 in the cell, or 2.9 a nm²", "face": "Mo(110)", "about": "Part of a network of reactions for the thermal atomic layer deposition of Mo on itself. The slab was cut from the crystal at rev-vdW-DF2's lattice (a = 3.149 Å), and is 6.7 Å thick, with its lowest 50% of atoms held. In rev-vdW-DF2's tests of this slab with Cl, CO and an adatom, a finer k-mesh than the energies' moved an energy of adsorption by up to 0.03 eV (1.5%), a wider cell (where the site was the same) by 0.02 eV (0.8%), and more held layers by 0.02 eV (0.9%), where the percentages are of those energies' mean size. ", "method": "Plane-wave PAW DFT in our DFT code. rev-vdW-DF2 made the structures and vibrations, from starts that learned potentials proposed, and r²SCAN+rVV10, optB88-vdW and RPBE are single points on those structures. optB88-vdW is close kin to rev-vdW-DF2, so their agreement shows little. RPBE has no dispersion, so it binds large fragments too weakly, to the slab and to each other. A star marks what is adsorbed. Energies are electronic, with no zero-point energy unless they say so. PET-MAD ran with D3 dispersion. The slab is Mo100, with its lowest 50 atoms held, in a cell of 1.75 nm² by 27.5 Å, with a dipole correction. Its k-mesh is 2×2 shifted for structures and 3×3 for energies, which are extrapolated from a Gaussian smearing of 0.2 eV. Each energy had a search for lower electronic states. rev-vdW-DF2's also tested for a magnet, and the other methods have spin only where it found one. In a bond or a structure the slab's atoms are marked (s) and the layer's (l), and z is from the slab's highest atom under the layer alone. Atoms count as bonded within 1.22 times the sum of their covalent radii plus 0.1 Å, and hollows of different stacking aren't told apart. Wavenumbers are with the slab held still, so by the reduced mass the stretch of a bond to one of its atoms is too low, by up to about half where that atom is much the lighter. The layer is held still too, so the stretch of a heavy atom's bond to one of its light atoms can be several times too low. The layer's copies are spectators, and whatever the equation names is added to them. Every structure has that same count, which stay whole on the slab but are arranged anew, and its energy is taken against the layer alone, as its own search arranged it, which needn't be the lowest way. What is added can squeeze the spectators into the rest of a small cell, which can cost more than on a wide face at this coverage. Only a metal atom that is added, bare or in a complex, may bond to spectators, and not if one of its ligands is their like. Any other bond to one counts as another species, and so as another step. Whether such a layer would form, or last at a process's temperature, isn't tested here. Each reactant and product is at its lowest found, in a cell of its own with the whole layer. But Mo(CH2CHCH2)4* was sought by landing the free molecule, so a lower form may lie behind a barrier. A path may pass through such a form, and the values still count from the given one.", "the_layer_alone_in_rev-vdW-DF2": {"copies_by_their_bonds": {"C to 1 Mo; C to 2 Mo; C to 3 Mo; H to 1 Mo (×2)": 5}}, "search": "The learned potential PET-MAD began 32 scans, tried tops in 80 further arrangements of the spectators, and refined the lowest. DFT tried 4 of its lowest paths, and a lower one may exist. Moves between sites, of the spectators too, are taken to be faster than the step.", "known_errors": ["Against 15 barriers of small molecules on Ru, Rh, Ir and NiAl, derived from measurements (three are those of functionals that match molecular beams, one of them RPBE), the mean absolute error was 0.41 eV (46% of the mean size) in rev-vdW-DF2, 0.50 (55%) in r²SCAN+rVV10, 0.35 (39%) in optB88-vdW and 0.16 (18%) in RPBE. On average rev-vdW-DF2 put the 7 from the gas 0.56 eV (77%) too low, the 5 splittings on the surface 0.29 eV (31%) too low and the 3 recombinations 0.28 eV (22%) too high. In rev-vdW-DF2, 29 differences between them of over 0.2 eV (0.87 on average) were 58% off, and 86% had the right sign. So rev-vdW-DF2 missed our pass mark (0.2 eV and 25%, with differences under 50% off and 85% right in sign). RPBE met it. Trends between faces are barely tested. No measured case had a halogen, a precursor or a large ligand, or was on Mo or a silicide.", "In all 26 whole reactions that were checked against tabulated enthalpies (of metal halides, carbonyls and RuO₄), all four methods put the way from the gaseous precursor to the film too far uphill, by a mean 1.6 to 1.9 eV a molecule (47% to 57% of the mean size). Their spread doesn't show this error, and how it's shared among the steps is unknown.", "That check is of clean faces. Among spectators only two values were checked, water's binding among O on Ru and CO's barrier to burning among O on Rh (with 0.44 of a layer, against the measured 0.5), and the mean absolute error was 0.18 eV (20% of the mean size) in rev-vdW-DF2, 0.33 (37%) in r²SCAN+rVV10, 0.18 (21%) in optB88-vdW and 0.27 (30%) in RPBE. These are too few for a pass.", "A lower arrangement may exist. A fragment that is no step's reactant has seldom had such a start.", "Of 161 random states and tops on covered faces, a search twice as long from another seed found one lower by over 0.1 eV for 29 (18%), by 1.12 eV at most, and only a higher one for 25. It found one for 1 of the 2 that had none.", "In 14 random cases with no spin in the narrower cells, VASP's r²SCAN+rVV10 gave the saddles' heights over their two ends within 0.008 eV of this program's on average (1.0% of their mean size), and 0.04 eV at worst."], "outcome": "On the lowest proposed path DFT found no saddle, and its products relaxed straight back to the reactants. The path may rise further, so the barrier is a lower bound for it. The top is no stationary point: DFT relaxed it with its reacting coordinates held where PET-MAD's path was highest, and with springs on any other bond within the adsorbate that was about to part.", "top_above_the_reactants_eV": {"covered": {"rev-vdW-DF2": 0.41, "r²SCAN+rVV10": 0.27, "optB88-vdW": 0.35, "RPBE": 0.0, "range": "0.41 eV, 159% of their mean size (0.14 eV without RPBE)"}, "clean": {"rev-vdW-DF2": 0.66, "r²SCAN+rVV10": 0.64, "optB88-vdW": 0.55, "RPBE": 0.44}}, "top_above_the_free_molecule_eV": {"covered": {"rev-vdW-DF2": -0.58, "r²SCAN+rVV10": -0.94, "optB88-vdW": -0.77, "RPBE": 1.21, "range": "2.15 eV, 246% of their mean size (0.36 eV without RPBE)", "signs": "differ, but only by RPBE's"}, "clean": {"rev-vdW-DF2": -1.75, "r²SCAN+rVV10": -2.31, "optB88-vdW": -1.61, "RPBE": 0.17}}, "rates": {"about": "By transition-state theory, at kT/h over the highest in free energy of the top and the two sides, with no tunnelling, diffusion or count of equivalent paths. Where two fragments meet, a constant is per site, and is to be multiplied by both coverages. The adsorbate's atoms vibrate harmonically on a rigid slab, with imaginary modes and those under 50 cm⁻¹ raised to that, which understates the entropy of what is loosely bound. They leave out the layer's own vibrations and the entropy of its arrangements. The products apart have no energy here, so no rise to them is counted.", "°C": [200, 300, 400], "forward": {"rev-vdW-DF2_zero_point_change_to_the_top_eV": -0.04, "rev-vdW-DF2_prefactor_over_the_top_at_300_°C_per_s": "1.0e+13", "log10_rate_constant_per_s": {"rev-vdW-DF2": [9.1, 9.8, 10.3], "r²SCAN+rVV10": [10.5, 11.0, 11.3], "optB88-vdW": [9.7, 10.3, 10.7], "RPBE": [13.0, 13.1, 13.1], "range": [3.9, 3.3, 2.8], "range_without_RPBE": [1.4, 1.2, 1.0]}}, "from_the_gas": {"about": "Of an ideal gas that is trapped at every collision, and then either leaves or takes this step, on 15 sites a nm². It assumes a free way to where the path begins, which may be a ready hole in the layer, so the real chance may be orders of magnitude lower.", "collisions_per_site_and_s_at_10_Pa": [5000.0, 4500.0, 4200.0], "log10_chance_per_collision_if_the_way_in_is_free": {"rev-vdW-DF2": [0.0, 0.0, -0.1], "r²SCAN+rVV10": [0.0, 0.0, 0.0], "optB88-vdW": [0.0, 0.0, 0.0], "RPBE": [-16.4, -14.2, -12.7], "range": [16.4, 14.2, 12.7], "range_without_RPBE": [0.0, 0.0, 0.1]}}}, "in_rev-vdW-DF2": {"apart": {"Mo(CH2CHCH2)4*": "C to 3 Mo (×2); H to 1 Mo (×2); C to 1 Mo"}, "along_the_path": {"before": {"eV_against_the_top_on_the_structures_mesh": -0.44, "parting_Mo1–C21_Å": 2.26, "bonded": "C to 3 Mo (×2); H to 1 Mo (×2); C to 1 Mo"}, "top": {"eV_against_the_top_on_the_structures_mesh": 0.0, "parting_Mo1–C21_Å": 2.92, "bonded": "C to 3 Mo (×2); H to 1 Mo (×2); C to 1 Mo"}}, "at_the_top": {"bonds_to_the_slab_Å": {"C18–Mo(s)": [2.28, 2.42, 2.65], "H19–Mo(s)": [2.1], "C21–Mo(s)": [2.19], "C23–Mo(s)": [2.36, 2.4, 2.41], "H24–Mo(s)": [2.05]}, "own_bonds_Å": {"Mo1–C2": 2.31, "Mo1–C5": 2.28, "C2–C5": 1.41, "Mo1–C7": 2.27, "C5–C7": 1.42, "Mo1–C10": 2.21, "Mo1–C13": 2.22, "C10–C13": 1.44, "Mo1–C15": 2.36, "C13–C15": 1.41, "C18–C21": 1.46, "C21–C23": 1.47, "C23–H24": 1.15, "Mo1–C26": 2.33, "Mo1–C29": 2.28, "C26–C29": 1.41, "Mo1–C31": 2.34, "C29–C31": 1.41}, "bader_charge_e": -1.02, "bader_charges_e": {"Mo1": 1.3, "C2": -0.19, "C5": -0.11, "C7": -0.22, "C10": -0.18, "C13": -0.11, "C15": -0.18, "C18": -0.37, "C21": -0.23, "C23": -0.43, "C26": -0.17, "C29": -0.14, "C31": -0.19}, "work_function_eV": {"the_layer_alone": 3.57, "with_it": 3.75}, "moment_of_the_cell_μB": 0.82, "wavenumbers_cm-1": "27i 34 49 54 66 108 146 154 170 189 200 219 238 253 294 303 315 325 328 351 372 374 378 388 401 437 440 518 524 552 575 647 658 686 719 731 739 744 758 765 830 851 869 876 892 907 908 909 910 926 930 937 958 982 990 1004 1007 1036 1076 1111 1145 1181 1192 1205 1209 1224 1231 1279 1302 1327 1379 1386 1394 1447 1448 1461 1478 1480 1497 2446 2529 2736 2843 2968 2979 2989 2999 3027 3032 3033 3048 3051 3067 3070 3099 3104 3111 3120 3128", "to_the_nearest_spectators_Å": ["H22–H(l) 1.87", "H3–H(l) 2.26", "H9–H(l) 2.28"], "structure_Å": "Mo1 0.00 0.00 4.70; C2 -1.07 -2.04 4.49; H3 -0.86 -2.27 3.43; H4 -0.86 -2.85 5.18; C5 -2.02 -1.06 4.82; H6 -2.48 -1.07 5.81; C7 -2.15 0.08 3.97; H8 -2.79 0.91 4.30; H9 -2.16 -0.07 2.88; C10 0.02 0.01 6.91; H11 0.99 0.28 7.33; H12 -0.42 -0.87 7.38; C13 -0.89 1.02 6.47; H14 -1.97 0.84 6.57; C15 -0.49 2.10 5.66; H16 -1.27 2.71 5.20; H17 0.47 2.60 5.80; C18 -0.64 2.24 1.71; H19 -1.71 1.90 1.92; H20 -0.51 3.23 2.19; C21 0.38 1.26 2.09; H22 1.23 1.54 2.71; C23 0.26 -0.13 1.62; H24 -0.75 -0.63 1.84; H25 1.06 -0.80 2.03; C26 1.73 -1.54 4.87; H27 1.79 -1.75 5.94; H28 1.73 -2.43 4.23; C29 2.23 -0.34 4.33; H30 2.49 -0.32 3.27; C31 2.14 0.90 5.01; H32 2.44 1.79 4.46; H33 2.31 0.96 6.09; Mo(s) -2.11 1.68 -0.13; Mo(s) -0.25 4.12 -0.11; Mo(s) 0.63 1.55 -0.06; Mo(s) -1.18 -0.95 -0.13; Mo(s) 1.58 -0.99 -0.13; H(l) 2.02 3.23 2.49; H(l) -1.04 -4.18 2.25; H(l) -4.21 -0.70 2.10"}}, "notes": ["Mo(CH2CHCH2)4* is bound differently on the clean face (C to 3 Mo (×3); C to 1 Mo (×2); H to 1 Mo (×3); C to 2 Mo), so the two faces' values are of unlike states.", "The two faces' tops are bound in unlike ways, so their difference includes a change of path.", "In RPBE the reactant lies above the free molecule at this structure, so barriers and rates from that state mean little there."], "doubts": ["The barrier to getting through the layer from the gas has no estimate here, and may be what limits this step."], "run_times": ["a search for a fragment's layers with the learned potential PET-MAD (188 atoms): 5,809 s on 16 vCPUs (Intel Xeon).", "anneals by molecular dynamics, and relaxations with a learned potential, and not DFT (140 atoms): 139 s on one shared H100.", "relaxations with a learned potential, and not DFT (140 atoms): 2 s on one shared H100.", "rev-vdW-DF2 relaxation of a slab in our DFT code, 5 runs (140 atoms): 140 to 837 s each on 16 vCPUs (AMD EPYC, Intel Xeon).", "rev-vdW-DF2 single point on a slab in our DFT code, with a search for lower electronic states, 2 runs (140 atoms): 72 to 727 s each on 16 vCPUs (AMD EPYC).", "a search for a fragment's poses with the learned potential PET-MAD (133 atoms): 1,931 s on 16 vCPUs (AMD EPYC).", "a search for a step's saddles with the learned potential PET-MAD, 2 runs (133 to 173 atoms): 2,760 to 4,513 s each on 16 vCPUs (AMD EPYC, Intel Xeon).", "a search for a fragment's poses among spectators with the learned potential PET-MAD (173 atoms): 694 s on 16 vCPUs (AMD EPYC).", "rev-vdW-DF2 search for a saddle and its ends in our DFT code, with the learned potential PET-MAD choosing the steps (173 atoms): 8,814 s on 16 vCPUs (AMD EPYC).", "a run of our DFT code that needed more memory (140 atoms): 296 s on 16 vCPUs (AMD EPYC).", "rev-vdW-DF2 single point on a slab in our DFT code, with a search for lower electronic states, 2 runs (140 to 173 atoms): 283 to 296 s each on 32 vCPUs (AMD EPYC).", "r²SCAN+rVV10 single point on a slab in our DFT code, with a search for lower electronic states (140 atoms): 489 s on 16 vCPUs (Intel Xeon).", "optB88-vdW single point on a slab in our DFT code, with a search for lower electronic states (140 atoms): 269 s on 16 vCPUs (Intel Xeon).", "RPBE single point on a slab in our DFT code, with a search for lower electronic states (140 atoms): 119 s on 16 vCPUs (Intel Xeon).", "r²SCAN+rVV10 single point on a slab in our DFT code, with a search for lower electronic states (173 atoms): 327 s on 32 vCPUs (AMD EPYC).", "optB88-vdW single point on a slab in our DFT code, with a search for lower electronic states (173 atoms): 232 s on 32 vCPUs (AMD EPYC).", "RPBE single point on a slab in our DFT code, with a search for lower electronic states (173 atoms): 270 s on 32 vCPUs (Intel Xeon).", "rev-vdW-DF2 force constants of an adsorbate by finite differences in our DFT code, 6 runs (173 atoms): 2,654 to 7,870 s each on 16 vCPUs (AMD EPYC, Intel Xeon)."]}